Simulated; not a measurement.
{"formula": "C28H30MnN6O8S2", "space_group": "P-1", "property": "refractive index and optical absorption", "method": {"name": "r²SCAN+rVV10 by independent particles, moved to HSE06's gap, without excitons, local fields, phonons or spin–orbit coupling", "program": "dft"}, "notes": ["HSE06 can hold up moments and open a false gap in a compound that is really a metal, as many with one d electron or a mixed valence are.", "Coordinates of k are in the reciprocal axes of the conventional cell.", "The remaining notes are on the crystal's structure and ground state.", "Without a U, the gap in r²SCAN+rVV10 of a compound with moments on an open d shell can be several times too narrow.", "r²SCAN+rVV10 can choose the wrong magnetic order, or give one to a crystal that really has none."], "caution": "Some of these results are doubtful; see the notes after them.", "values": {"refractive_index_at_589_nm": null, "onset_of_direct_absorption_at_1_per_μm_eV": null}, "structure": {"cell": {"a": 6.948, "b": 7.762, "c": 14.695, "alpha": 102.64, "beta": 100.03, "gamma": 92.6}, "sites": [["N", "2i", 0.0603, 0.0985, 0.8726], ["N", "2i", 0.0772, 0.6516, 0.4151], ["N", "2i", 0.1165, 0.2524, 0.0932], ["H", "2i", 0.0407, 0.358, 0.9394], ["H", "2i", 0.0689, 0.4785, 0.7983], ["H", "2i", 0.0803, 0.8475, 0.7933], ["H", "2i", 0.1122, 0.9454, 0.6471], ["H", "2i", 0.1394, 0.1755, 0.5672], ["H", "2i", 0.218, 0.3944, 0.6367], ["H", "2i", 0.2912, 0.6451, 0.9438], ["H", "2i", 0.2793, 0.9324, 0.2875], ["H", "2i", 0.3416, 0.8861, 0.0895], ["H", "2i", 0.3454, 0.1848, 0.4389], ["H", "2i", 0.3727, 0.8204, 0.8955], ["H", "2i", 0.4305, 0.7136, 0.1918], ["H", "2i", 0.4643, 0.0844, 0.2724], ["H", "2i", 0.4701, 0.0812, 0.6643], ["H", "2i", 0.5271, 0.7635, 0.9913], ["Mn", "1a", 0, 0, 0], ["C", "2i", 0.0573, 0.2714, 0.8729], ["C", "2i", 0.0733, 0.3376, 0.7942], ["C", "2i", 0.0816, 0.9866, 0.7923], ["C", "2i", 0.0939, 0.2202, 0.7107], ["C", "2i", 0.0987, 0.0419, 0.7104], ["C", "2i", 0.1061, 0.2833, 0.6219], ["C", "2i", 0.1041, 0.4729, 0.408], ["C", "2i", 0.2439, 0.7607, 0.4645], ["C", "2i", 0.2411, 0.3382, 0.1528], ["C", "2i", 0.3102, 0.4661, 0.4545], ["C", "2i", 0.3747, 0.7747, 0.9606], ["C", "2i", 0.3948, 0.6401, 0.4888], ["C", "2i", 0.4118, 0.3197, 0.4646], ["C", "2i", 0.4295, 0.9477, 0.2757], ["O", "2i", 0.0225, 0.6473, 0.6273], ["O", "2i", 0.255, 0.9214, 0.4829], ["O", "2i", 0.2914, 0.9024, 0.0249], ["O", "2i", 0.4528, 0.8369, 0.1879], ["S", "2i", 0.4114, 0.4549, 0.2364]], "relaxed_in": "r²SCAN+rVV10", "starting_structure": "a measured one from the Crystallography Open Database"}, "ground_state": {"method": "r²SCAN+rVV10", "program": "dft", "energy_above_hull_meV_per_atom": 219, "magnetic_order": "ferromagnetic", "kind_of_order_is_decided_in_this_method": false}, "notes_on_the_results": {"notes": ["The unshifted direct gap is under 0.15 eV. The dipoles grow as one over that gap, and a shift doesn't shrink them, so the absorption near the edge can be far too high. So none of the figures in these notes is given as a value.", "Optical spectrum by independent particles, in the DFT code with r²SCAN+rVV10, without excitons, local fields, phonons or spin–orbit coupling. Every transition is moved up by 1.42 eV, which makes the least direct gap 1.56 eV, as in HSE06. That is also its band gap, to within 0.02 eV.", "The transition across r²SCAN+rVV10's least direct gap, at the zone-boundary point k = (0.5, −0.5, 0), is forbidden or nearly so: its Kane energy 2|p|²/m is under 0.01 eV. No transition at that point up to 3.0 eV higher has a mean Kane energy of 1 eV.", "Averaged over polarisations, absorption reaches 1 per μm (10⁴ cm⁻¹) at 1.56 eV, which is at the band gap of 1.55 eV, and 10 per μm at 5.01 eV. At 589 nm (2.10 eV) there is none.", "Some polarisation reaches 1 per μm at 1.56 eV, but from 1.68 to 2.75 eV none does, and only at 4.39 eV do they all. So no spread is given. The first polarisation lies at 28° from c and the last at 33° from a, 58° apart. In between, the strongest absorption falls back to 0.00 per μm, at 2.09 eV.", "Up to 9 eV, the mean ε₂, smoothed by 0.1 eV, has 6 peaks, of which the lowest in energy and the most prominent are 0.31 at 3.2 eV, 2.6 at 5.5 eV, 3.2 at 6.4 eV and 3.7 at 7.3 eV.", "With the ions held, the mean permittivity is 3.02 in the static limit, for a long-wave index of 1.74 and a birefringence of 0.247. At 589 nm the mean refractive index is 1.76 (1.61 at 38° from a, 1.77 at 44° from b and 1.89 at 46° from b), with a birefringence of 0.288. That photon's energy lies above the direct gap, so the index there is the real part of a complex one, and can change fast with the wavelength. The mean index rises by 0.0614 from 656 to 486 nm, for an Abbe number of 12.4, which doesn't count, since the crystal absorbs at or near those wavelengths.", "Sunlight (AM1.5G) offers 27.1 mA/cm² above the band gap of 1.55 eV, of which a film 500 nm thick on a mirror, with no reflection at its front, absorbs 5.8. With only the radiative loss of a perfect absorber with that gap, the film's efficiency would be 6.5%.", "The shift exceeds the gap that it corrects, so the strength of the absorption near the edge is uncertain. In a magnet one shift for all transitions is crude, and those within an ion's own shell, which colour many such crystals, are missing. Local fields would lower the index and the absorption most for light polarised perpendicular to its chains.", "The remaining notes are on the crystal's structure and ground state.", "The magnetic order is undecided, since the lowest states are too close to rank with confidence."], "on_the_method": {"known_error": "Our tests don't cover a spectrum that fails its checks."}}, "run_times": {"this_property": ["HSE06 single point with band energies (75 atoms, 12 k-points, bands at 7 k-points, spin-polarised): 1.7 min on 32 vCPUs (AMD EPYC).", "r²SCAN+rVV10 single point with independent-particle optics, with its SCF unconverged, 2 runs (75 atoms, 60 k-points, spin-polarised): 10 min (1 k-point for the optics, 88 empty bands) and 12 min (187 empty bands) on 16 vCPUs (AMD EPYC).", "r²SCAN+rVV10 single point with independent-particle optics, 2 runs (75 atoms, 60 k-points, spin-polarised): 3.1 min (1 k-point for the optics, 88 empty bands) and 68 min (187 empty bands, k·p interpolation between the k-points) on 16 vCPUs (AMD EPYC).", "Together these used 26 vCPU-hours."]}}